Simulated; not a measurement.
{"film": "amorphous In–Ga–Zn oxide (In:Ga:Zn = 1:1:2)", "defect": "one added H", "method": "Plane-wave PAW DFT in VASP 6.6.1, with the potentials In_d, Ga_d_GW, Zn, O and H, at 450 eV, in a periodic amorphous cell of about 72 metal atoms, made self-consistent at the one k-point (¼, ¼, ¼). Each run begins with a rough one in PBEsol, which in a charged cell gives a BRMIX warning, as it starts from neutral atoms. Every run is a single point at a structure that r²SCAN relaxed in our DFT code, in a cell that a learned potential had quenched. A defect's structure is a minimum from a search about one site. It needn't be the lowest there, nor its charge the stable one. The cell has one defect for about 100 O, and a uniform background cancels any charge. Its O are matched to the perfect film's by the least movement, which also names any vacant site, and a distance from the defect is from the nearest of that site and its H. r²SCAN and LAK are meta-GGAs, and HSE06 is a screened hybrid. A quadrupole coupling, as NMR sees it, is C_Q = eQV_zz/h, where V_zz is the largest principal value in size of the electric field gradient at the nucleus, with the atoms at rest and no spin. η is that tensor's asymmetry, from 0 to 1, and near 1 the sign of C_Q means little. Q is 2.85783 for ²H, −25.58 for ¹⁷O, 772 for ¹¹⁵In, 107 for ⁷¹Ga and 122 for ⁶⁷Zn, in mb (Pyykkö, Mol. Phys. 116, 1328, 2018), the last good to 8%. The cores are frozen, so their polarisation is left out. The atoms described are any H, any hydroxyl's O, the nearest metal to any H on metal and, where electrons are trapped, the nearby metal or pair of metals whose spheres gain most s electrons in r²SCAN. Beside an H, those must also match the metals that hold the electrons in our DFT code. If that leaves no O or no metal, the most changed one is added, which is that within 4 Å whose 1s level the defect moves most, up or down. In, Ga and Zn count as bonded to O within 2.65, 2.35 and 2.5 Å, and to H within 2.45, 2.2 and 2.25, and H to O within 1.3.", "film's_making": "The film is modelled by 8 cubic, periodic and stoichiometric cells of 162 atoms, with no surface and no hydrogen of their own. A learned potential cooled each from a melt, at 30 K/ps from 1,900 to 700 K, at no pressure. Most compositions were cooled more slowly, but those like this one then tend to crystallise. r²SCAN relaxed the cells to zero pressure, though a cube keeps a shear stress of about 1 GPa, and aged them: it put a vacancy (neutral, and +2) or a proton at each O, or a hydride beside each metal atom, relaxed, undid that and relaxed again, and kept any form that was over 0.04 eV lower with no O–O or metal–metal bond. A wider search can still find lower ones. A sputtered or ALD film isn't made so, and its structure may differ.", "known_errors": "Against PySCF's r²SCAN with all electrons in 11 small molecules, the gradients at In, Ga and Zn were on average 10 to 12% too small with the usual potentials, and 2 to 4% with semicore ones, which free the next s and p shells. With either they were about 4% too small at O, and 3% too large at H. In four cells of amorphous InGaZnO₄, semicore potentials raised In's by 10%, Ga's by 9% and Zn's by 4%. No value here is corrected for that. In five defects' cells with the usual potentials, a cutoff of 600 eV or four k-points moved an element's in r²SCAN by under 1% on average. No larger cell was tried, and no second code has repeated a film.", "lab_check": "Against seven measured couplings of Zn, Ga and O in crystalline oxides and hydroxides, r²SCAN's median miss was 20%, which misses our bar of 15%, LAK's 20% and HSE06's 18%. r²SCAN's were 20 to 26% too small at three Ga, 43% at the one Zn, and up to 17% too large at three O. With semicore potentials, which we tried afterwards, its median miss was 18%. We found none at In or H, or in a film.", "series": "Quadrupole couplings: added H atoms in amorphous In–Ga–Zn oxide (In:Ga:Zn = 1:1:2)", "cell": {"name": "cell 4, site 85", "atoms_with_no_defect": "In18 Ga18 Zn36 O90", "side_Å": 12.73, "film's_density_g/cm³": 5.67}, "charge": "−1", "hydrogen_is": "a hydroxyl", "atoms_within_4_Å_of_the_defect_or_described_below,_by_their_numbers_in_this_cell,_xyz_in_Å": "H 162: 0.00 0.00 0.00; O 97: 0.27 0.93 0.00; O 109: -1.85 -0.16 1.49; Zn 54: 1.84 0.99 1.24; Zn 51: -1.18 1.63 1.49; In 2: -0.77 2.00 -1.72; O 145: -2.05 0.28 -1.88; Zn 48: -2.72 -0.58 -0.27; O 85: 0.90 -2.67 0.04; O 76: 0.51 0.75 -3.09; Zn 63: 2.27 0.35 -2.32; O 110: 3.02 -0.56 1.45; O 101: -1.96 2.83 -0.03; In 6: -0.93 -0.91 -3.24; O 116: 1.25 1.25 3.06; O 102: 2.95 1.70 -1.02; Zn 67: 2.80 -2.21 0.16; Zn 68: -1.39 -1.23 3.12; O 133: 3.40 -1.01 -1.31; O 155: 0.08 -2.53 2.92; Ga 20: 0.28 -3.59 1.48; O 135: 2.16 3.02 1.37; Zn 39: 0.60 -3.58 -1.65; Ga 22: 0.41 0.18 4.29", "about_this_form": ["Its H is bonded as at charge +1, and metals nearby trap the two further electrons. Except in Ga-rich films with no In, such forms nearly always lie over their site's form at +1 in HSE06, even with the Fermi level at the conduction edge.", "The film doesn't go back once this defect is undone, so its changes include a lasting rearrangement."], "nuclei": [{"nucleus": "²H of atom 162", "is": "a hydroxyl's H", "neighbours_(and_how_many_O_each_metal_has)": "nearest O at 0.969 and 2.38 Å; its O has Zn at 1.99 Å (4 O), Zn at 2.19 Å (5 O), In at 2.28 Å (6 O)", "C_Q_MHz": {"r²SCAN": 0.292, "LAK": 0.292, "HSE06": 0.294}, "η": {"r²SCAN": 0.05, "LAK": 0.05, "HSE06": 0.06}}, {"nucleus": "¹⁷O of atom 97", "is": "a hydroxyl's O", "neighbours_(and_how_many_O_each_metal_has)": "Zn at 1.99 Å (4 O), Zn at 2.19 Å (5 O), In at 2.28 Å (6 O); H at 0.969 Å", "from_the_defect_Å": 0.97, "in_the_perfect_film": "Zn at 1.91 Å (4 O), Zn at 1.92 Å (5 O), In at 2.14 Å (6 O)", "moved_from_there_Å": 0.64, "in_the_perfect_film_in_r²SCAN": {"C_Q_MHz": 2.82, "η": 0.57}, "C_Q_MHz": {"r²SCAN": -6.42, "LAK": -6.74, "HSE06": -6.42}, "η": {"r²SCAN": 0.7, "LAK": 0.62, "HSE06": 0.72}}, {"nucleus": "⁷¹Ga of atom 22", "is": "a metal with a share of the trapped electrons", "neighbours": "O at 1.83, 1.92 and 1.92 Å; nearest metal Zn at 2.57 Å", "from_the_defect_Å": 4.31, "in_the_perfect_film": "O at 1.84, 1.85, 1.85 and 1.88 Å; nearest metal Zn at 3.04 Å", "moved_from_there_Å": 0.47, "s_electrons_gained_in_r²SCAN": 0.08, "in_the_perfect_film_in_r²SCAN": {"C_Q_MHz": -10.7, "η": 0.82}, "C_Q_MHz": {"r²SCAN": 23.3, "LAK": 23.6, "HSE06": 24.2}, "η": {"r²SCAN": 0.62, "LAK": 0.7, "HSE06": 0.65}}, {"nucleus": "⁶⁷Zn of atom 68", "is": "a metal with a share of the trapped electrons", "neighbours": "O at 1.97, 2.01 and 2.11 Å; nearest metal Ga at 2.57 Å", "from_the_defect_Å": 3.63, "in_the_perfect_film": "O at 1.91, 1.95, 2.00 and 2.09 Å; nearest metal Zn at 2.95 Å", "moved_from_there_Å": 0.59, "s_electrons_gained_in_r²SCAN": 0.05, "in_the_perfect_film_in_r²SCAN": {"C_Q_MHz": 26.3, "η": 0.51}, "C_Q_MHz": {"r²SCAN": -14.6, "LAK": -14.8, "HSE06": -15.0}, "η": {"r²SCAN": 0.76, "LAK": 0.86, "HSE06": 0.87}}], "other_atoms_within_4_Å": {"columns": "the atom (and its neighbours), its distance from the defect in Å, C_Q in MHz in the perfect film in r²SCAN, the same here in r²SCAN, LAK and HSE06, and η here in r²SCAN", "rows": ["O 109 (InZn3, was GaZn2) 2.38 4.46 1.77 1.64 1.70 0.78", "Zn 54 (4 O) 2.43 -24.6 18.0 18.4 18.3 0.25", "Zn 51 (5 O) 2.50 26.1 -32.2 -32.7 -33.7 0.30", "In 2 (6 O) 2.75 197 -193 -195 -202 0.49", "O 145 (In2Zn2) 2.79 1.84 1.64 1.55 1.71 0.41", "Zn 48 (4 O, was 3 O) 2.80 47.6 26.4 27.0 27.0 0.67", "O 85 (GaZn2) 2.82 4.38 3.95 3.62 4.11 0.36", "O 76 (In3Zn) 3.22 1.85 1.48 1.43 1.51 0.69", "Zn 63 (4 O) 3.26 28.1 20.3 20.6 20.5 0.51", "O 110 (InZn3) 3.40 -1.46 1.90 1.81 1.95 0.90", "O 101 (InGaZn2) 3.45 3.35 2.86 2.68 2.98 0.48", "In 6 (5 O) 3.50 296 268 264 283 0.20", "O 116 (Ga2Zn) 3.53 3.84 3.14 2.97 3.29 0.83", "O 102 (In2GaZn, was In2Zn2) 3.55 -1.68 -0.98 -0.90 -1.14 0.36", "Zn 67 (4 O) 3.57 18.5 17.8 18.1 18.2 0.60", "O 133 (In2Zn2) 3.79 -1.85 1.97 1.95 1.97 0.82", "O 155 (Ga2Zn) 3.86 5.90 5.50 5.08 5.71 0.19", "Ga 20 (4 O) 3.90 -14.5 -14.6 -14.4 -15.1 0.44", "O 135 (InGaZn2, was InGa2Zn) 3.96 3.21 -2.39 -2.22 -2.61 0.51", "Zn 39 (4 O) 3.99 22.5 18.3 18.6 18.7 0.30"]}, "run_times": ["r²SCAN ground state, with core levels and field gradients, in VASP, 2 runs (162 to 163 atoms): 534 to 636 s each on 16 vCPUs (Intel Xeon).", "LAK ground state, with core levels and field gradients, in VASP (163 atoms): 1,040 s on 16 vCPUs (AMD EPYC).", "HSE06 ground state, with core levels and field gradients, in VASP (163 atoms): 4,000 s on 16 vCPUs (AMD EPYC)."]}